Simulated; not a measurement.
{"formula": "C8H24Cl2N4", "space_group": "P2_1/c", "property": "effective masses", "method": {"name": "r²SCAN+rVV10 without spin–orbit coupling or phonons, as the bare bands' conductivity masses, averaged over each edge's carriers at 300 K", "program": "The DFT code and BoltzTraP2 26.3.1"}, "notes": ["A carrier's mass is the harmonic mean over directions.", "The distance to the next band is the least at one k-point, among the states within 0.1 eV of the edge.", "Coordinates of k are in the reciprocal axes of the conventional cell.", "The remaining notes are on the crystal's structure and ground state.", "In a crystal of molecules, the gap in r²SCAN+rVV10 was typically 35 to 45% narrower than by G₀W₀ in our tests."], "caution": "Some of these results are doubtful; see the notes after them.", "values": {"electron_mass_mₑ": 1.5, "electron_masses_by_direction_mₑ": {"at 13° from [101]": 1.0, "at 23° from [10−1]": 1.5, "along b": 3.0}, "electron_density_of_states_mass_mₑ": 2.0, "effective_density_of_conduction_states_at_300_K_per_cm3": 7.1e+19, "conduction_bottom_at": "near k = (0.5, 0.11, 0)", "distance_to_the_next_conduction_band_eV": 0.0, "hole_mass_mₑ": 5.6, "hole_masses_by_direction_mₑ": {"along b": 2.3, "at 13° from [10−1]": 13, "at 23° from [101]": 40}, "hole_density_of_states_mass_mₑ": 12, "effective_density_of_valence_states_at_300_K_per_cm3": 9.9e+20, "valence_top_at": "near k = (0.5, 0.11, 0)", "distance_to_the_next_valence_band_eV": 0.0}, "structure": {"cell": {"a": 5.333, "b": 11.637, "c": 10.431, "beta": 91.21}, "sites": [["C", "4e", 0, 0.018, 0.2029], ["C", "4e", 0.0686, 0.0096, 0.4376], ["C", "4e", 0.1352, 0.2252, 0.1945], ["C", "4e", 0.2172, 0.101, 0.182], ["H", "4e", -0.0057, 0.2456, 0.1203], ["H", "4e", 0.0546, 0.2419, 0.288], ["H", "4e", 0.0668, 0.5691, 0.6838], ["H", "4e", 0.1509, 0.5362, 0.3671], ["H", "4e", 0.1898, 0.0858, 0.4471], ["H", "4e", 0.1914, 0.564, 0.9201], ["H", "4e", 0.2115, 0.5936, 0.1565], ["H", "4e", 0.2824, 0.1078, 0.6732], ["H", "4e", 0.2904, 0.0861, 0.0862], ["H", "4e", 0.3711, 0.0831, 0.2504], ["H", "4e", 0.4481, 0.2143, 0.5983], ["H", "4e", 0.4684, 0.2015, 0.7597], ["N", "4e", 0.1119, 0.5197, 0.1693], ["N", "4e", 0.3492, 0.1942, 0.68], ["Cl", "4e", 0.3535, 0.7319, 0.5634]], "relaxed_in": "r²SCAN+rVV10", "starting_structure": "a measured one from the Crystallography Open Database"}, "ground_state": {"method": "r²SCAN+rVV10", "program": "dft", "energy_above_hull_meV_per_atom": 87, "magnetic_order": "none"}, "notes_on_the_results": {"notes": ["The remaining notes are on the crystal's structure and ground state.", "Its volume ends 5% smaller than in the measured structure from which it began. The calculation leaves out thermal and zero-point expansion."], "on_the_method": {"known_error": "We have no test on crystals of molecules or on bands as narrow as its holes', whose masses depend strongly on the functional, and whose real carriers often hop as small polarons."}}, "run_times": {"this_property": ["r²SCAN+rVV10 single point with band energies, 7 runs (76 atoms, 20 k-points): from 9 s (bands at 1 k-point) to 80 s (bands at 252 k-points) on 16 vCPUs (Intel Xeon), summing to 5.2 min.", "BoltzTraP2, band interpolation and Boltzmann transport (76 atoms, 8 bands, 568 irreducible k-points): 18 s on 4 vCPUs (AMD EPYC).", "Together these used 84 vCPU-minutes."]}}